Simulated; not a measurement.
{"film": "amorphous In–Zn oxide (In:Zn = 2:1)", "defect": "one added H", "method": "Plane-wave PAW DFT in VASP 6.6.1, with the potentials In_d, Ga_d_GW, Zn, O and H, at 450 eV, in a periodic amorphous cell of about 72 metal atoms, made self-consistent at the one k-point (¼, ¼, ¼). Each run begins with a rough one in PBEsol, which in a charged cell gives a BRMIX warning, as it starts from neutral atoms. Every run is a single point at a structure that r²SCAN relaxed in our DFT code, in a cell that a learned potential had quenched. A defect's structure is a minimum from a search about one site. It needn't be the lowest there, nor its charge the stable one. The cell has one defect for about 100 O, and a uniform background cancels any charge. Its O are matched to the perfect film's by the least movement, which also names any vacant site, and a distance from the defect is from the nearest of that site and its H. r²SCAN and LAK are meta-GGAs, and HSE06 is a screened hybrid. A shift is a core electron's binding energy, as XPS sees it, less its element's mean in the perfect cell. An initial-state shift has no hole, and is that of the depth of r²SCAN's 1s level, for the metals too. A shift with the hole comes from the cost in total energy of taking an electron from one atom's O 1s, In 3d, Ga 2p or Zn 2p shell and out of the cell, while the valence electrons relax, without spin, and the atoms and the other core electrons are held. That cost less the 1s level's depth is set against its mean over eight O, or two atoms of that metal, drawn at random from the perfect cell, and the difference is added to the initial-state shift. A defect's cell is aligned with the perfect one on the levels of the half of the atoms that lie furthest from the defect. The atoms described are any hydroxyl's O, the nearest metal to any H on metal and, where electrons are trapped, the nearby metal or pair of metals whose spheres gain most s electrons in r²SCAN. Beside an H, those must also match the metals that hold the electrons in our DFT code. If that leaves no O or no metal, the most changed one is added, which is that within 4 Å whose 1s level the defect moves most, up or down. In, Ga and Zn count as bonded to O within 2.65, 2.35 and 2.5 Å, and to H within 2.45, 2.2 and 2.25, and H to O within 1.3.", "film's_making": "The film is modelled by 8 cubic, periodic and stoichiometric cells of 168 atoms, with no surface and no hydrogen of their own. A learned potential cooled each from a melt, at 30 K/ps from 1,900 to 700 K, at no pressure. Most compositions were cooled more slowly, but those like this one then tend to crystallise. r²SCAN relaxed the cells to zero pressure, though a cube keeps a shear stress of about 1 GPa, and aged them: it put a vacancy (neutral, and +2) or a proton at each O, or a hydride beside each metal atom, relaxed, undid that and relaxed again, and kept any form that was over 0.04 eV lower with no O–O or metal–metal bond. A wider search can still find lower ones. A sputtered or ALD film isn't made so, and its structure may differ.", "known_errors": "An initial-state shift can have the wrong sign beside a defect: in our first 450 or so defects, r²SCAN's hole added 0.4 to 1.0 eV at a hydroxyl, and took 0.3 to 1.0 eV from a metal with trapped electrons, 0.2 ± 0.1 from a hydride's metal and 0.1 ± 0.2 from an O beside a vacancy. Beside a charged defect that was alone, with no free carriers, the shifts would be roughly 0.2 eV higher for each positive charge and lower for each negative one, which can be 100% of them, and that isn't added. The few drawn atoms leave the zero of the shifts with a hole unsure by about 0.04 eV, or 8% of a shift of 0.5 eV. In five defects' cells, a cutoff of 600 eV or four k-points moved r²SCAN's shifts by at most 0.01 eV, or 2% of their mean size. Between gases, such shifts were within about 5% of those of PySCF with all electrons, though each metal had only two or three gases. No larger cell was tried, and no second code has repeated a film.", "lab_check": "Against hydroxyls' measured O 1s shifts in eight crystalline hydroxides and oxyhydroxides, r²SCAN's were 14% (0.16 eV) off on average, mostly too small, which passes our bar of 25%. LAK's and HSE06's were 12% off. In amorphous InGaZnO₄, ZnGa₂O₄ and ZnAl₂O₄, seven separations of O 1s from a metal's line, less the same in that metal's own oxide, were 92% (0.23 eV) off in r²SCAN, which misses that bar, though the sources themselves scatter by 0.1 to 0.3 eV. The shifts of metal–metal bonds in GaSe and InSe had the right sign and were 33% too small, but are too few for a test. No shift at a vacancy or a hydride was checked.", "series": "XPS shifts: added H atoms in amorphous In–Zn oxide (In:Zn = 2:1)", "cell": {"name": "cell 3, site 147", "atoms_with_no_defect": "In48 Zn24 O96", "side_Å": 13.03, "film's_density_g/cm³": 6.48}, "charge": "−1", "hydrogen_is": "a hydroxyl", "atoms_within_4_Å_of_the_defect_or_described_below,_by_their_numbers_in_this_cell,_xyz_in_Å": "H 168: 0.00 0.00 0.00; O 133: 0.19 -0.04 0.96; O 83: -0.13 0.13 -2.18; Zn 68: 0.15 -1.91 -1.55; O 167: -1.43 2.07 -0.02; Zn 55: -0.36 1.96 -1.66; Zn 61: 0.18 -1.95 1.72; In 47: -0.61 1.79 1.88; O 147: 2.37 1.50 -0.15; In 11: 2.36 0.21 1.52; O 85: -0.39 -2.84 0.13; O 150: -2.58 -0.74 1.16; Zn 57: -2.88 0.68 -0.04; O 103: 2.01 -1.67 -1.51; O 159: 2.17 -2.02 1.62; In 22: 2.03 0.16 -2.75; In 14: -2.50 -2.43 -0.08; O 112: -1.61 -2.43 -2.24; O 94: -3.23 0.02 -1.84; O 89: 0.75 3.49 -1.34; Zn 53: -2.21 -0.83 3.02; O 131: -0.88 0.71 3.67; In 27: -1.98 -0.59 -3.34; In 46: 1.20 0.36 4.21", "about_this_form": ["A wider search in r²SCAN has since found a lower form at this site and charge.", "In r²SCAN this form's highest filled level lies over the conduction edge or within 0.3 eV of it, so in a larger cell the band may take its electrons.", "Its H is bonded as at charge +1, and metals nearby trap the two further electrons. Except in Ga-rich films with no In, such forms nearly always lie over their site's form at +1 in HSE06, even with the Fermi level at the conduction edge."], "atoms": [{"line": "O 1s of atom 133", "is": "a hydroxyl's O", "neighbours_(and_how_many_O_each_metal_has)": "Zn at 2.05 Å (4 O), In at 2.21 Å (5 O), In at 2.26 Å (4 O); H at 0.975 Å", "from_the_defect_Å": 0.97, "in_the_perfect_film": "Zn at 2.04 Å (4 O), In at 2.09 Å (5 O), In at 2.14 Å (5 O), In at 2.24 Å (5 O)", "moved_from_there_Å": 1.28, "initial-state_shift_in_r²SCAN_eV": 1.06, "of_which_the_change_from_the_perfect_film_eV": 0.4, "shift_with_the_hole_eV": {"r²SCAN": 1.69, "LAK": 1.82, "HSE06": 1.67}}, {"line": "In 3d of atom 11", "is": "a metal with a share of the trapped electrons", "neighbours": "O at 2.12, 2.16, 2.24 and 2.26 Å; nearest metal In at 2.92 Å", "from_the_defect_Å": 2.81, "in_the_perfect_film": "O at 2.09, 2.09, 2.11, 2.17 and 2.18 Å; nearest metal Zn at 2.98 Å", "moved_from_there_Å": 0.8, "s_electrons_gained_in_r²SCAN": 0.12, "initial-state_shift_in_r²SCAN_eV": 0.46, "of_which_the_change_from_the_perfect_film_eV": 0.21, "shift_with_the_hole_eV": {"r²SCAN": -0.26, "LAK": -0.27, "HSE06": -0.29}}, {"line": "In 3d of atom 46", "is": "a metal with a share of the trapped electrons", "neighbours": "O at 2.11, 2.14, 2.17 and 2.19 Å; nearest metal In at 2.92 Å", "from_the_defect_Å": 4.39, "in_the_perfect_film": "O at 2.06, 2.07, 2.10, 2.17 and 2.24 Å; nearest metal In at 3.09 Å", "moved_from_there_Å": 0.23, "s_electrons_gained_in_r²SCAN": 0.08, "initial-state_shift_in_r²SCAN_eV": 0.41, "of_which_the_change_from_the_perfect_film_eV": 0.12, "shift_with_the_hole_eV": {"r²SCAN": -0.18, "LAK": -0.22, "HSE06": -0.21}}], "other_atoms_within_4_Å": {"columns": "the atom (and its neighbours), its distance from the defect in Å, its initial-state shift in r²SCAN, and the change in that from the perfect film, in eV", "rows": ["O 83 (In2Zn2) 2.19 0.40 -0.12", "Zn 68 (4 O) 2.47 0.41 -0.10", "O 167 (In2Zn2) 2.51 0.15 -0.12", "Zn 55 (4 O) 2.59 0.44 -0.17", "Zn 61 (4 O) 2.60 0.45 0.04", "In 47 (5 O) 2.67 0.20 0.19", "O 147 (In3, was In3Zn) 2.81 -0.10 -0.27", "O 85 (InZn3) 2.87 0.17 -0.13", "O 150 (InZn2) 2.92 -0.23 -0.28", "Zn 57 (4 O) 2.95 -0.19 -0.02", "O 103 (In3Zn) 3.02 -0.27 -0.46", "O 159 (In3Zn) 3.38 0.71 0.21", "In 22 (5 O) 3.42 0.26 -0.11", "In 14 (5 O) 3.49 0.03 -0.11", "O 112 (In3Zn) 3.68 0.44 0.00", "O 94 (In2Zn) 3.72 -0.35 -0.04", "O 89 (In3Zn) 3.81 -0.01 0.02", "Zn 53 (4 O) 3.83 0.34 -0.19", "O 131 (In3Zn) 3.84 0.47 0.14", "In 27 (5 O) 3.93 0.31 0.00"]}, "initial-state_shifts_in_r²SCAN_of_the_cell's_95_O_other_than_a_hydroxyl's": {"mean_change_from_the_perfect_film_of_the_11_within_4_Å_eV": -0.1, "greatest_eV": {"here": 0.8, "at_the_same_sites_in_the_perfect_film": 0.76}, "number_over_+0.8_eV": {"here": 1, "at_the_same_sites_in_the_perfect_film": 0}}, "rough_addition_to_the_shifts_beside_the_defect_if_it_were_alone,_with_no_background_or_free_carriers,_as_a_point_charge_in_the_film's_calculated_static_permittivity_eV": -0.18, "mean_seconds_for_one_hole_on_16_vCPUs,_with_the_last_two_starting_from_r²SCAN's_orbitals": {"the start in PBEsol": 308, "r²SCAN": 457, "LAK": 550, "HSE06": 2553}, "run_times": ["r²SCAN ground state, with core levels and field gradients, in VASP, 2 runs (168 to 169 atoms): 726 to 779 s each on 16 vCPUs (AMD EPYC, Intel Xeon).", "single points with a core hole in r²SCAN, then LAK, then HSE06, in VASP, 3 runs (169 atoms): 3,527 to 4,376 s each on 16 vCPUs (AMD EPYC, Intel Xeon).", "LAK ground state, with core levels and field gradients, in VASP (169 atoms): 625 s on 16 vCPUs (Intel Xeon).", "HSE06 ground state, with core levels and field gradients, in VASP (169 atoms): 3,309 s on 16 vCPUs (AMD EPYC)."]}